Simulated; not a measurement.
{"formula": "Bi2WO6", "space_group": "Cmc2_1", "property": "spontaneous polarisation and its reversal", "method": {"name": "r²SCAN, by the Berry phase along a path from a relaxed non-polar structure, at 0 K", "program": "The DFT code, with our own scripts for that structure, the path, the branch and the barrier", "known_error": "In our tests on 22 ferroelectric phases, the polarisation at 0 K was typically 28% from the one measured at finite temperature and usually too high, by half or more in all five with barriers under 5 meV per atom. At worst it was 6.6 times the measured one in SrBi₂Ta₂O₉ and 3.5 times in Sn₂P₂S₆, or 1.9 and 2.3 times other published values, which we took up only after seeing those misses. No measurement tests the barrier or the field."}, "notes": ["The polarisation is the change from the reference, a non-polar structure halfway to the reversed crystal, on the one branch that the Berry phase follows over 7 points of a path from there to the crystal, which are interpolated and not relaxed. It is the charge that this route carries, and one that moves other atoms, or turns whole molecules, can give another size or the opposite sign.", "The reference was relaxed with its symmetry held, and is given with its own axes, origin and order of sites.", "The shifts of the crystal's sites run from the reference to the crystal, and are measured from the mean of the O atoms.", "The reference is the top of the path. Another route could be easier.", "The ideal field comes from the path's steepest slope of the energy against the polarisation, with the whole crystal turning over at once. Real crystals switch at far lower fields, by moving the walls between domains, if they don't break down first.", "References were sought only in the crystal's primitive cell. An antipolar order that needs a larger cell wasn't tried, and could lie far lower, even below the crystal.", "Where a cation has a lone pair, as Pb, Bi and Sn can, r²SCAN can greatly overstate the polar distortion, as it did in PbTiO₃ and Sn₂P₂S₆.", "Spin–orbit coupling, which the path leaves out, may narrow the gap along it, and if it closes the gap the polarisation doesn't hold.", "The remaining notes are on the crystal's structure and ground state.", "With spin–orbit coupling a gap in r²SCAN is usually too narrow, so it needn't be nearer the real one than the gap without."], "caution": "Some of these results are doubtful; see the notes after them.", "structure": {"cell": {"a": 16.478, "b": 5.446, "c": 5.477}, "sites": [["Bi", "8b", 0.1728, 0.2444, 0], ["W", "4a", 0, 0.2563, 0.4631], ["O", "4a", 0, 0.0557, 0.7209], ["O", "4a", 0, 0.454, 0.1211], ["O", "8b", 0.111, 0.2389, 0.3927], ["O", "8b", 0.2499, 0.4963, 0.2085]], "relaxed_in": "r²SCAN", "starting_structure": "a calculated one from the Open Quantum Materials Database"}, "values": {"spontaneous_polarisation_μC_per_cm2": 78.8, "switching_barrier_upper_bound_meV_per_atom": 30.3, "polar_well_depth_upper_bound_meV_per_atom": 30.3, "ideal_switching_field_upper_bound_MV_per_cm": 7.0, "its_components_along_the_axes_μC_per_cm2": {"c": 78.8}, "quanta_between_branches_μC_per_cm2": {"c": 35.7}, "shifts_along_the_polarisation_Å": {"Bi": 0.42, "W": 0.21, "O1": -0.05, "O2": 0.01, "O3": -0.17, "O4": 0.19}, "reference_band_gap_eV": 1.03, "reference_energy_above_the_crystal_meV_per_atom": 30.3, "reference_structure": {"space_group": "Cmce", "cell": {"a": 16.675, "b": 5.308, "c": 5.308}, "sites": [["Bi", "8d", 0.3274, 0, 0], ["W", "4a", 0, 0, 0], ["O", "8d", 0.1133, 0, 0], ["O", "8e", 0.25, 0.2499, 0.25], ["O", "8f", 0, 0.1944, 0.3056]]}}, "measured": ["Measured on Bi2WO6 (Pca21): spontaneous polarisation 42 μC/cm²."], "ground_state": {"method": "r²SCAN", "program": "dft", "energy_above_hull_meV_per_atom": 6, "magnetic_order": "none"}, "notes_on_the_results": {"notes": ["The path has a gap at every point that was calculated.", "Another reference, in space group Cmcm, lies 40.9 meV per atom above the crystal. Its unrelaxed path's barrier is 40.9 meV per atom. It gives the same polarisation.", "The search went on to far references, which take a large shear, or a shift of over 1.2 Å for some atom or 0.56 Å as a root mean square, but any that DFT was given couldn't be relaxed, or changed too far as it relaxed.", "The remaining notes are on the crystal's structure and ground state.", "The crystal's relaxation began in space group P2_1 with 18 atoms in the primitive cell, and ended within 0.03 Å of the higher symmetry of space group Cmc2_1.", "The crystal lies 6 meV per atom above another structure of this formula, a measured one (COD 2108252) in space group Pca2_1.", "Without spin–orbit coupling, a wide gap in r²SCAN of an oxide of Bi is typically within about 10% of the measured edge of absorption."]}, "run_times": {"this_property": ["r²SCAN relaxation, 2 runs (18 atoms, 36 k-points, 9 steps): 41 to 44 s each on 4 vCPUs (Intel Xeon).", "r²SCAN relaxation, 5 runs (18 atoms): from 8 s (72 k-points, 2 steps) to 44 s (150 k-points, 11 steps) on 16 vCPUs (AMD EPYC), summing to 1.8 min.", "r²SCAN single point with band energies, 2 runs (18 atoms): 9 s (36 k-points, bands at 74 k-points) and 12 s (120 k-points, bands at 110 k-points) on 16 vCPUs (AMD EPYC).", "r²SCAN single point with band energies, 3 runs (18 atoms): from 16 s (36 k-points, bands at 37 k-points) to 35 s (120 k-points, bands at 19 k-points) on 4 vCPUs (Intel Xeon), summing to 76 s.", "r²SCAN single point with Berry-phase polarisation, 13 runs (18 atoms, 6×6×6 k-mesh): 47 to 79 s each on 4 vCPUs (Intel Xeon), summing to 14 min.", "r²SCAN single point (18 atoms, 336 k-points): 29 s on 16 vCPUs (AMD EPYC).", "Together these used 1.8 vCPU-hours."]}}